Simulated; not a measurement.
{"formula": "Sc3Co2Cu", "space_group": "P4/mmm", "property": "magnetic ground state among collinear orders", "method": {"name": "r²SCAN", "program": "dft", "known_error": "On metals of V to Ni other than oxides and halides in our tests, it told rightly whether a magnet has a net moment or is an antiferromagnet in 82 of 96, made strong magnets' net moments 14% too large on average, and gave moments to 13 of 22 that have no magnetic order. Its competing phases and elements may have used any of our builds. Put on one zero, their energies agreed within 0.13 meV per atom in nine of ten, but about one magnetic run in fifty ended in another state."}, "notes": ["The moments are spins alone, and a site's is that within a sphere whose radius is about 0.4 of its atom's shortest bond.", "A label such as Sc1 counts that element's sites, in the structure's order.", "The polarisation is averaged over about 0.1 eV.", "Moments that are too large can reverse the polarisation's sign, as they do in iron.", "In our tests r²SCAN made most magnetic metals' net moments too large, a few by over half. A weak moment can be several times too large, and even a large one may not be real."], "caution": "Some of these results are doubtful; see the notes after them.", "structure": {"cell": {"a": 3.187, "c": 9.505}, "sites": [["Sc", "1a", 0, 0, 0], ["Sc", "2g", 0, 0, 0.3243], ["Co", "2h", 0.5, 0.5, 0.1681], ["Cu", "1d", 0.5, 0.5, 0.5]], "relaxed_in": "r²SCAN", "starting_structure": "a calculated one from the Alexandria database"}, "values": {"magnetic_order": "ferromagnetic", "kind_of_order_is_decided_in_this_method": false, "net_moment_μB_per_formula_unit": 1.11, "magnetisation_T": 0.13, "site_moments_μB": {"Sc1": -0.32, "Sc2": -0.18, "Co": 1.3}, "spin_polarisation_at_fermi_level_percent": 9, "list_of_orders": [{"order": "spins opposed in none of the Co–Co pairs at 3.19 Å, none at 4.51 Å and all at 6.28 Å", "energy_meV_per_magnetic_atom": -0.9}, {"order": "parallel spins", "energy_meV_per_magnetic_atom": 0}, {"order": "spins opposed in 1/5 of the Co–Co pairs at 3.19 Å, half at 4.51 Å and none at 6.28 Å", "energy_meV_per_magnetic_atom": 31}, {"order": "spins opposed in 1/5 of the Co–Co pairs at 3.19 Å, half at 4.51 Å and all at 6.28 Å", "energy_meV_per_magnetic_atom": 44}, {"order": "spins opposed in all of the Co–Co pairs at 3.19 Å, none at 4.51 Å and none at 6.28 Å", "energy_meV_per_magnetic_atom": 205}]}, "ground_state": {"method": "r²SCAN", "program": "dft", "energy_above_hull_meV_per_atom": 0}, "notes_on_the_results": {"notes": ["By their coarse meshes of k-points, the list's energies can be several meV off.", "The magnetic order is undecided, since the lowest states are too close to rank with confidence. One of them has opposed spins and no net moment, and the values are for another. The opposed moments on Sc are too small to count in the order's name, and over 0.5 μB they would make it ferrimagnetic.", "This is the lowest state found from 15 collinear starts. The list's distances and energies, per Co, are from rougher runs with fewer k-points, on the structure relaxed from parallel spins. With the two compared states relaxed and with the full k-points, the best other state lies 1.6 meV per Co higher. The list leaves out further states, from +64 up."]}}